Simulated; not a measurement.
{"formula": "V7Ge", "space_group": "I4/mmm", "property": "magnetic ground state among collinear orders", "method": {"name": "r²SCAN", "program": "dft", "known_error": "On metals of V to Ni other than oxides and halides in our tests, it told rightly whether a magnet has a net moment or is an antiferromagnet in 82 of 96, made strong magnets' net moments 14% too large on average, and gave moments to 13 of 22 that have no magnetic order. Its competing phases and elements may have used any of our builds. Put on one zero, their energies agreed within 0.13 meV per atom in nine of ten, but about one magnetic run in fifty ended in another state."}, "notes": ["The moments are spins alone, and a site's is that within a sphere whose radius is about 0.4 of its atom's shortest bond.", "A label such as V1 counts that element's sites, in the structure's order.", "Plain r²SCAN's moments in the antiferromagnetic metals that we tested were about right where the measured ones are large, but 1 to 2 μB too high where those are about 2 μB or less. Plain r²SCAN also gives moments, small or large, to many metals that have no magnetic order."], "caution": "Some of these results are doubtful; see the notes after them.", "values": {"magnetic_order": "antiferromagnetic", "kind_of_order_is_decided_in_this_method": true, "net_moment_μB_per_formula_unit": 0.0, "site_moments_μB": {"V1": [0.66, -0.66], "V2": [0.2, -0.2], "V3": [0.79, -0.79, 0.63, -0.63]}, "list_of_orders": [{"order": "the ground state's order (spins opposed in 3/4 of the V1–V3 pairs at 2.63 Å)", "energy_meV_per_magnetic_atom": -7.6}, {"order": "no moments", "energy_meV_per_magnetic_atom": 0}]}, "structure": {"cell": {"a": 4.239, "c": 12.024}, "sites": [["V", "2a", 0, 0, 0], ["V", "4e", 0, 0, 0.2492], ["V", "8g", 0, 0.5, 0.1307], ["Ge", "2b", 0, 0, 0.5]], "relaxed_in": "r²SCAN", "starting_structure": "a calculated one from the Alexandria database"}, "ground_state": {"method": "r²SCAN", "program": "dft", "energy_above_hull_meV_per_atom": 55}, "notes_on_the_results": {"notes": ["By their coarse meshes of k-points, the list's energies can be several meV off.", "The crystal lies 55 meV per atom above another structure of this formula, one built by analogy with a form of V₆CrGe, in space group Pm-3.", "Spins are opposed in 3/4 of the V1–V3 pairs at 2.64 Å and in all of the V3–V3 pairs at 2.87 Å. Only some starts reach its moments, and DFT often gives such a metal moments that the real one lacks, so this one's may not be real.", "This is the lowest state found from seven collinear starts. The list's distances and energies, per magnetic atom, are from rougher runs with fewer k-points, on the structure relaxed from parallel spins. With the two compared states relaxed and with the full k-points, this state lies 10.3 meV per magnetic atom below the state without moments. The atoms that count as magnetic here are 5/7 of the V.", "In its magnetic order, a distortion strains the crystal by up to 0.6% and shifts atoms by up to 0.02 Å, which is averaged out in the structure that is given."]}}